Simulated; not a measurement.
{"formula": "MgAg6Zn2", "space_group": "C2/c", "property": "plasma frequency and Fermi velocity", "method": {"name": "r²SCAN", "program": "The DFT code and BoltzTraP2 26.3.1", "known_error": "In our tests on 28 metals, its plasma frequencies missed the measured ones by 13% in the median and were mostly too high, most of all in the magnets Fe and FeSn, at 1.7 and 2.6 times the measured."}, "notes": ["BoltzTraP2 interpolated the bands from 11911 irreducible k-points. The sums over the Fermi surface are at 300 K, without spin–orbit coupling. The plasma frequency is Drude's, unscreened. All electrons are taken to have one mean free path λ, which isn't calculated. Correlations that make electrons heavier are left out."], "values": {"plasma_frequency_eV": 7.14, "rms_fermi_velocity_1e5_m_per_s": 11.4, "resistivity_times_mean_free_path_1e-16_ohm_m2": 11.5, "lowest_plasma_frequency_eV": 6.65, "highest_plasma_frequency_eV": 7.59, "resistivity_times_mean_free_path_along_best_axis_1e-16_ohm_m2": 10.3, "resistivity_times_mean_free_path_along_worst_axis_1e-16_ohm_m2": 12.9}, "structure": {"cell": {"a": 13.113, "b": 9.512, "c": 4.881, "beta": 97.79}, "sites": [["Mg", "4e", 0, 0.1222, 0.25], ["Ag", "8f", 0.0562, 0.3778, 0.5257], ["Ag", "8f", 0.1162, 0.1295, 0.8026], ["Ag", "8f", 0.2287, 0.1229, 0.347], ["Zn", "8f", 0.1636, 0.3711, 0.093]], "relaxed_in": "r²SCAN", "starting_structure": "a calculated one from the Alexandria database"}, "ground_state": {"method": "r²SCAN", "program": "dft", "energy_above_hull_meV_per_atom": 37, "magnetic_order": "none"}, "notes_on_the_results": {"notes": ["The plasma frequency is 7.59 eV at 2° from the normal to the ab plane, 7.14 at 2° from a and 6.65 along b, with a root mean square of 7.14. On their own k-mesh, these sums have 0.25 states per eV and atom at the Fermi level.", "The resistivity times λ is 10.3 × 10⁻¹⁶ Ω m² at 7° from the normal to the ab plane, 11.5 at 7° from a and 12.9 along b, with a harmonic mean of 11.5."]}, "run_times": {"this_property": ["r²SCAN single point with band energies, 41 runs (18 atoms, 147 k-points): from 24 s (bands at 88 k-points) to 2.8 min (bands at 494 k-points) on 16 vCPUs, summing to 62 min.", "BoltzTraP2, band interpolation and Boltzmann transport, 4 runs (18 atoms): from 11 s (8 bands, 88 irreducible k-points) to 23 s (9 bands, 1,481 irreducible k-points) on 4 vCPUs (Intel Xeon), summing to 65 s.", "BoltzTraP2, band interpolation and Boltzmann transport, 2 runs (18 atoms, 9 bands): 58 s (4,278 irreducible k-points) and 7.7 min (11,911 irreducible k-points) on 32 vCPUs (Intel Xeon).", "Together these used 21 vCPU-hours."]}}